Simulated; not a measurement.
{"formula": "Ca3Au", "space_group": "Pnma", "property": "optical response and colour of a metal", "method": {"name": "r²SCAN", "program": "dft", "known_error": "In our tests on 21 metals, its reflectance near 633 nm missed the measured one by 4 percentage points in the median, but by 19 to 28 in copper, TiN and AuAl₂, and in an earlier test by 38 in VN."}, "notes": ["The spectrum is that of independent particles, without local fields or spin–orbit coupling. The free electrons' damping isn't calculated, but taken as 0.1 eV. The transitions between bands are smeared by 0.1 eV, and their lifetimes, which would smooth peaks and dips, are left out.", "A reflectance is a flat surface's at normal incidence, and the colour is that of its mirror reflection in daylight. They and ε are means over polarisations. The film is free-standing and has that mean ε, and the sunlight is AM1.5G. The sphere is far smaller than the wavelength, and a value for a range is a mean over photon energy.", "r²SCAN puts the filled d bands of Au too high, so any transitions from them begin too low, in a true metal by some tenths of an eV.", "The lowest plasmon is taken as the first energy at which ε₁ rises through zero with an ε₂ under 2, or under 5 if that zero is sharp. The strongest peak of energy loss can lie far higher."], "structure": {"cell": {"a": 7.765, "b": 9.936, "c": 6.831}, "sites": [["Ca", "4c", 0.0367, 0.25, 0.1449], ["Ca", "8d", 0.1732, 0.0654, 0.6655], ["Au", "4c", 0.3774, 0.25, 0.9523]], "relaxed_in": "r²SCAN", "starting_structure": "a measured one from the Crystallography Open Database"}, "values": {"unscreened_plasma_energy_of_free_electrons_eV": 2.9, "least_unscreened_plasma_energy_over_polarisations_eV": 2.73, "polarisation_of_plasmon_and_onset": "along b", "lowest_plasmon_eV": 3.96, "interband_onset_eV": null, "width_of_clear_window_above_plasmon_eV": 0.0, "reflectance_percent": {"450 nm": 61, "550 nm": 67, "633 nm": 69, "650 nm": 70}, "permittivity_at_633_nm": {"ε1": -8.8, "ε2": 7.1}, "interband_ε2": {"0.5 eV": 83, "0.75 eV": 47, "1 eV": 26, "1.25 eV": 14, "1.5 eV": 11, "2 eV": 6.7, "3 eV": 2.6, "5 eV": 3.5}, "plasmonic_quality_−ε1/ε2_at_633_nm": 1.2, "colour_CIELAB": {"L*": 86, "a*": -1, "b*": 5, "C*": 5}, "sunlight_absorbed_by_an_opaque_piece_percent": 29, "daylight_through_a_10_nm_film_percent": 52, "width_of_hyperbolic_range_eV": 0.0, "absorption_of_a_small_sphere_in_water_um2_per_um3": {"400 to 700 nm": 59, "700 to 1350 nm": 6.4}, "mean_interband_ε2_from_800_to_2500_nm": 32}, "ground_state": {"method": "r²SCAN", "program": "dft", "energy_above_hull_meV_per_atom": 1, "magnetic_order": "none"}, "notes_on_the_results": {"notes": ["The free electrons' plasma energy is 2.90 eV (2.7 along a, 3.1 along b and 2.8 along c). The plasmon is given for light polarised along b, where the crystal conducts best. With the transitions between bands, the lowest plasmon lies at 3.96 eV, where that polarisation's ε₁ rises through zero and ε₂, with the free electrons' part, is 1.2. By axis, the lowest plasmons are: 3.93 eV along a, 3.96 eV along b and 3.87 eV along c.", "Up to 8 eV, the mean ε₂ of the transitions between bands has a local peak of 4.2 at 5.4 eV. For light polarised along b, the ε₂ of the transitions between bands is already over 1 at 0.3 eV, the lowest energy that is looked at, so no onset is given. It is over 1 at the plasmon, so no clear window, in which it would stay under 1, opens there.", "At 633 nm, depending on the polarisation, it reflects 66% along a, 72% along b and 70% along c, a contrast of 6 points.", "Between 0.5 and 5 eV, a small sphere of it in water absorbs with its most prominent peak at 3.18 eV, where its cross-section for each volume is 138 μm² per μm³ and ε is −2.7 + 2.1i for the polarisation that absorbs most. The sphere's plasmon needs ε₁ near −3.5 and a small ε₂.", "From 5.67 eV to 5.94 eV, ε₁ is negative for one polarisation and positive for another, and that is the widest of several such stretches. But to count as hyperbolic it has to be larger in size than ε₂ in both, and no such range is 0.05 eV wide. Within that stretch it comes nearest at 5.85 eV, where ε is −0.52 + 4.1i along a, 0.53 + 4.2i along b and −0.09 + 4.0i along c."]}, "run_times": {"this_property": ["r²SCAN single point with independent-particle optics (16 atoms, 120 k-points, 200 empty bands): 48 min on 16 vCPUs (AMD EPYC)."]}}